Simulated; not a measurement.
{"formula": "Ac2AgAu3", "space_group": "Pmm2", "property": "optical response and colour of a metal", "method": {"name": "r²SCAN", "program": "dft", "known_error": "In our tests on 21 metals, its reflectance near 633 nm missed the measured one by 4 percentage points in the median, but by 19 to 28 in copper, TiN and AuAl₂, and in an earlier test by 38 in VN."}, "notes": ["The spectrum is that of independent particles, without local fields or spin–orbit coupling. The free electrons' damping isn't calculated, but taken as 0.1 eV. The transitions between bands are smeared by 0.1 eV, and their lifetimes, which would smooth peaks and dips, are left out.", "A reflectance is a flat surface's at normal incidence, and the colour is that of its mirror reflection in daylight. They and ε are means over polarisations. The film is free-standing and has that mean ε, and the sunlight is AM1.5G. The sphere is far smaller than the wavelength, and a value for a range is a mean over photon energy.", "r²SCAN puts the filled d bands of Au too high, so any transitions from them begin too low, in a true metal by some tenths of an eV.", "The lowest plasmon is taken as the first energy at which ε₁ rises through zero with an ε₂ under 2, or under 5 if that zero is sharp. The strongest peak of energy loss can lie far higher. Over 8 eV ε₁ often grazes zero, so the plasmon can be many eV wide, and another zero could have counted. Its energy hasn't been tested against measurement."], "values": {"unscreened_plasma_energy_of_free_electrons_eV": 4.93, "least_unscreened_plasma_energy_over_polarisations_eV": 4.03, "polarisation_of_plasmon_and_onset": "along b", "lowest_plasmon_eV": 11.84, "interband_onset_eV": null, "reflectance_percent": {"450 nm": 54, "550 nm": 73, "633 nm": 76, "650 nm": 76}, "permittivity_at_633_nm": {"ε1": -14, "ε2": 10}, "interband_ε2": {"0.5 eV": 49, "0.75 eV": 46, "1 eV": 36, "1.25 eV": 31, "1.5 eV": 26, "2 eV": 8.9, "3 eV": 3.1, "5 eV": 6.9}, "plasmonic_quality_−ε1/ε2_at_633_nm": 1.4, "colour_CIELAB": {"L*": 88, "a*": -3, "b*": 16, "C*": 16}, "sunlight_absorbed_by_an_opaque_piece_percent": 31, "daylight_through_a_10_nm_film_percent": 45, "width_of_hyperbolic_range_eV": 0.0, "absorption_of_a_small_sphere_in_water_um2_per_um3": {"400 to 700 nm": 42, "700 to 1350 nm": 3.9}, "mean_interband_ε2_from_800_to_2500_nm": 37}, "structure": {"cell": {"a": 3.999, "b": 4.798, "c": 8.293}, "sites": [["Ac", "1a", 0, 0, 0], ["Ac", "1b", 0, 0.5, 0.4867], ["Ag", "1c", 0.5, 0, 0.6623], ["Au", "1c", 0.5, 0, 0.3311], ["Au", "1d", 0.5, 0.5, 0.1581], ["Au", "1d", 0.5, 0.5, 0.8217]], "relaxed_in": "r²SCAN", "starting_structure": "a guess, made by putting other elements into another crystal's structure, and relaxing or resizing it with learned potentials"}, "ground_state": {"method": "r²SCAN", "program": "dft", "energy_above_hull_meV_per_atom": 0, "magnetic_order": "none"}, "notes_on_the_results": {"notes": ["The free electrons' plasma energy is 4.93 eV (4.0 along a, 5.3 along b and 5.3 along c). The plasmon is given for light polarised along b, where the crystal conducts best. That polarisation's ε₁ first rises through zero at 3.14 eV, but with an ε₂ of 3.0 that is too damped to count as a plasmon. With such a loss a zero counts only if its width is under a fifth of its energy, and this one's width is 0.67 eV. The lowest zero that is sharp, or has little loss, is the plasmon at 11.84 eV.", "Up to 8 eV, the mean ε₂ of the transitions between bands has a local peak of 8.2 at 4.6 eV. For light polarised along b, the ε₂ of the transitions between bands is already over 1 at 0.3 eV, the lowest energy that is looked at, so no onset is given. A clear window, in which it stays under 1 just above the plasmon, is looked for only where the plasmon lies under 5 eV.", "At 633 nm, depending on the polarisation, it reflects 70% along a, 79% along b and 79% along c, a contrast of 9 points.", "Between 0.5 and 5 eV, a small sphere of it in water absorbs with its most prominent peak at 2.80 eV, where its cross-section for each volume is 87 μm² per μm³ and ε is −3.2 + 2.9i for the polarisation that absorbs most. The sphere's plasmon needs ε₁ near −3.5 and a small ε₂.", "From 4.60 eV to 5.66 eV, ε₁ is negative for one polarisation and positive for another, and that is the widest of several such stretches. But to count as hyperbolic it has to be larger in size than ε₂ in both, and no such range is 0.05 eV wide. Within that stretch it comes nearest at 4.80 eV, where ε is 1.2 + 8.1i along a, −0.89 + 7.5i along b and −1.1 + 7.3i along c."]}, "run_times": {"this_property": ["r²SCAN single point with independent-particle optics (6 atoms, 392 k-points, 69 empty bands, k·p interpolation between the k-points): 19 min on 16 vCPUs (Intel Xeon)."]}}